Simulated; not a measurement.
{"property": "capture of carriers at a defect's level", "host": "germanium", "formula": "Ge", "space_group": "Fd-3m", "defect": "Pd on a site of Ge", "symbol": "Pd_Ge", "level": "(0/-1)", "series": ["Capture at the levels of Pd_Ge in germanium", "Capture at the (0/-1) level of Pd_Ge in germanium, alone and with a neighbouring defect", "Capture at the (0/-1) level of defects on a site of Ge in germanium", "Capture at the (0/-1) level of Pd on a group-IV site, in several hosts"], "method": "Every value is calculated by DFT, and not measured, in our plane-wave PAW DFT code. Each is under its method's name: the screened hybrid HSE06; DD-r²SCAN, which is r²SCAN with a share of 1/ε∞ = 0.065 of unscreened exact exchange; the middle-range hybrid HISS; or plain r²SCAN, whose gap is too narrow. The cell has 216 sites, on the measured lattice (at 298 K, doi:10.1107/S0021889875010965), with a shifted 2×2×2 k-mesh and smooth cutoffs centred on 360 eV (HSE06 and HISS) and 390 eV (DD-r²SCAN and r²SCAN). The defect's runs and the band edges take large frozen cores for Ge. Each charge's start came from a search of many sites, shapes and spins in r²SCAN and HSE06. HSE06 relaxed those starts. To find two states that a downhill path joins, one charge's structure is then given the other charge and relaxed. Each method relaxed both states at those spins, and followed each along the line through the minima, with closed shells kept unpolarised. Lower electronic states were searched for at both minima's structures, and not at the other points. The points take a looser SCF tolerance than the default, which moved a test's energy by under 0.2 meV. Where the carrier leaves its orbital on the defect, the difference of the two curves is extended as a straight line. Levels have Kumagai and Oba's correction (Phys. Rev. B 89, 195205), and count from that method's own band edges. Cross-sections follow Alkauskas, Yan and Van de Walle (Phys. Rev. B 90, 075202), on each method's anharmonic curves. All take HSE06's electron–phonon coupling with the bands within 26 meV of the edge, uncorrected for the cell's charge, and a point charge's Sommerfeld factor at HSE06's harmonic mean mass. That analysis is by our own code. There is no spin–orbit coupling, dispersion term, vibrational entropy or narrowing of the gap by vibrations.", "lab_check": {"result": "This kind missed most of the marks that were set before it was compared with measurements. Only its levels passed. The figures are HSE06's, mostly for Si, Ge and GaN, and no gate oxide or silicon nitride was checked.", "levels": "Passed in HSE06 and DD-r²SCAN, and missed in the other two. 55 of 57 were found, and missed by 0.13 eV on average (10% of the gap), and by up to 0.67. DD-r²SCAN's missed by 0.13, HISS's by 0.18 and r²SCAN's by 0.28. Differences within a host missed by 0.14 eV, which is 90% of their mean size, though those over 0.2 eV had the right sign in 93% of pairs. The only three in oxides (Ga₂O₃ and ZnO) were all about 0.4 eV too shallow (34 to 71% of their depth). HSE06's gaps of GaN and AlN are 8% too narrow, and the other hybrids' 5 to 16% too wide. Oxides' gaps may be further off.", "relaxation_energies": "Missed. 20 were too large by 0.17 eV on average (53% of the measured mean), as an offset and not a factor, and the other hybrids' were larger still. In GaN about 0.07 eV of that comes from how the measured ones are defined. Changes within a host were good to 28%, and those over 0.1 eV had the right sign in 96% of pairs. Ten phonon energies were 37% too low, largely as they leave out the ions beyond the cell.", "light": "Missed. All 16 energies were too low, by 0.45 eV on average (17%; DD-r²SCAN's missed by 12% and HISS's by 11%) and by up to 1.3 in ZnO, though changes over 0.2 eV within a host all had the right sign. Ten widths in GaN were within 11% on average, but their order was unreliable.", "cross_sections": "Missed badly. 30 of 44 got a value. The 16 that release under three times their relaxation energy were off by a median factor of 10, and by up to 10⁵. The other 14 were off by a median factor of about 6,000, and by up to 10¹⁰ or more, nearly all too low, as were all 7 at attractive centres.", "barriers": "Missed. The cross-sections' own had a value for only 11, which missed by 0.02 eV on average, or as much as their size. Of the 16 classical barriers on the curves, 8 were under 0.1 eV, and the rest were 0.12 to 2.3 eV. So a high barrier or a small cross-section here doesn't show that the real capture is slow."}, "known_error": "A random sample, of 69 levels of 25 defects, was repeated in HSE06 in a cell about twice as large, at one k-point. In gaps over 2 eV the levels moved by 0.3% of the gap on average, the relaxation energies by 1.5% of their mean and the barriers by 5% of theirs. In narrower gaps those were 1.3%, 7% and 27%, the last mostly in a few cases. Cross-sections typically moved under twofold, but at worst by over 10⁵ (in Ge). By the later, fuller set of those repeats, about one in nine distances between the minima, and one in seven Huang–Rhys factors, moved by 10% or more. Searching 26 crossings in all coordinates changed their barriers by about 20% of their mean, and lowered 5 by over 0.1 eV. In a small cell, VASP's HSE06 repeated 172 sums of the two relaxation energies to 0.3% of their mean in the wider gaps, and to 0.5% in the narrower. In one more it ended in another electronic state, and was 55% higher. A barrier that rests on an extended curve is rough. Searching 47 defects again, with three times the random moves, found a state that was over 0.1 eV lower at 5 of their 154 stable charges (3%), all in oxides.", "definitions": "Q is the mass-weighted distance along the straight line from the higher charge's minimum (x = 0) to the lower's (x = 1). A charge's relaxation energy is its energy at the other's structure above its own minimum. Its phonon energy is from the cell's curvature along Q about that minimum, and its Huang–Rhys factor counts the phonons in its relaxation. A barrier on the curves is the least classical energy at which the two states meet, with the carrier at its band's edge. Tunnelling or a crossing off the line can make a real activation energy far lower, and a repulsive centre's field adds to it. Marcus's is (released − λ)²/4λ, for the mean relaxation energy λ, where the two are within twofold. A capture is inverted if it releases more than the final charge's relaxation energy. Light's energies are vertical ones, between the level and that band's edge. They're given where they lie in the gap and both charges keep the carrier on the defect, and don't show that it glows. A width is at half height, for a Gaussian. It takes one vibration along the line for all those in the cell, and so is narrower than they would give wherever soft and stiff ones both take part. A cross-section is for direct capture by many phonons alone, into one final structure, and is the coefficient over √(3kT/m), with the density-of-states mass. It leaves out capture through excited or hydrogen-like states, other vibrations, Auger capture and light, so a real one can be far larger. The carrier is taken to be in its band, though many oxides trap holes by themselves. A host's atom between the sites, with an empty site beside it, has sometimes just swung aside by about 1 Å, with its bonds whole. A small v is a vacancy.", "notes_with_values_in_HSE06_unless_they_name_another_method": ["Some of these results are doubtful; see the notes after them."], "band_gap_eV": {"HSE06": 0.79, "DD-r²SCAN": 0.7, "HISS": 1.06, "r²SCAN": 0.45}, "level_above_valence_band_eV": {"HSE06": 0.45, "DD-r²SCAN": 0.43, "HISS": 0.55, "r²SCAN": 0.34}, "distance_between_the_minima_u½Å": {"HSE06": 5.9, "DD-r²SCAN": 5.09, "HISS": 5.72, "r²SCAN": 2.44}, "longest_move_of_an_atom_Å": {"HSE06": 0.22, "DD-r²SCAN": 0.19, "HISS": 0.21, "r²SCAN": 0.09}, "states": [{"charge": 0, "net_spin_μB": 0, "structure_in_HSE06": "One Pd lies on a 4-fold site of Ge, with 4 Ge at 2.41 Å.", "relaxation_energy_eV": {"HSE06": 0.15, "DD-r²SCAN": 0.15, "HISS": 0.17, "r²SCAN": 0.05}, "phonon_energy_meV": {"HSE06": 9, "DD-r²SCAN": 9, "HISS": 10, "r²SCAN": 9}, "Huang_Rhys_factor": {"HSE06": 18.0, "DD-r²SCAN": 18.0, "HISS": 17.0, "r²SCAN": 5.2}}, {"charge": -1, "net_spin_μB": 1, "structure_in_HSE06": "One Pd lies on a 4-fold site of Ge, with 4 Ge at 2.37 to 2.42 Å.", "relaxation_energy_eV": {"HSE06": 0.11, "DD-r²SCAN": 0.07, "HISS": 0.14, "r²SCAN": 0.04}, "phonon_energy_meV": {"HSE06": 7, "DD-r²SCAN": 7, "HISS": 8, "r²SCAN": 8}, "Huang_Rhys_factor": {"HSE06": 15.0, "DD-r²SCAN": 10.0, "HISS": 18.0, "r²SCAN": 4.8}}], "electron_capture": {"reaction": "Pd_Ge(0) + e⁻ → Pd_Ge(-1)", "centre": "neutral", "energy_released_eV": {"HSE06": 0.34, "DD-r²SCAN": 0.27, "HISS": 0.51, "r²SCAN": 0.1}, "barrier_rests_on_an_extended_curve_in": "HSE06, DD-r²SCAN and HISS", "barrier_on_the_curves_eV": {"HSE06": 0.26, "DD-r²SCAN": "0.2 to 0.4, by where the extension begins", "HISS": 0.49, "r²SCAN": "not found, as the level stops moving"}, "Marcus's_barrier_eV": {"HSE06": 0.08, "HISS": 0.21, "r²SCAN": 0.02}, "emitted_light_eV": {"HSE06": 0.23, "DD-r²SCAN": 0.2, "HISS": 0.37, "r²SCAN": 0.07}, "its_width_at_0_K_eV": {"HSE06": 0.06, "DD-r²SCAN": 0.04, "HISS": 0.07}, "absorbed_light_that_frees_the_carrier_eV": {"HSE06": 0.49, "DD-r²SCAN": 0.42, "HISS": 0.68, "r²SCAN": 0.15}, "doubts_on_the_cross_section": "In HSE06 the capture releases over three times its relaxation energy, where one vibration gives far too little, and other routes usually take over.", "direct_multiphonon_cross_section_at_300_K_cm²": {"HSE06": 3.9e-19, "HISS": 3.7e-22}, "its_range_among_the_hybrids_in_decades": 3.0, "in_HSE06": {"coupling_eV_per_u½Å": 0.0033, "coupling_taken_at": "Pd_Ge(0)", "Sommerfeld_factor_at_300_K": 1.0, "coefficient_at_300_K_cm³_per_s": 9.8e-12, "cross_section_cm²": {"150 K": 2.1e-21, "450 K": 3.7e-18}, "its_activation_energy_near_300_K_eV": 0.17}}, "hole_capture": {"reaction": "Pd_Ge(-1) + h⁺ → Pd_Ge(0)", "centre": "attractive", "energy_released_eV": {"HSE06": 0.45, "DD-r²SCAN": 0.43, "HISS": 0.55, "r²SCAN": 0.34}, "barrier_rests_on_an_extended_curve_in": "DD-r²SCAN", "barrier_on_the_curves_eV": {"HSE06": "not found, as the level stops moving", "DD-r²SCAN": 0.43, "HISS": "not found, as the level stops moving", "r²SCAN": "not found, as the level stops moving"}, "Marcus's_barrier_eV": {"HSE06": 0.2, "HISS": 0.26, "r²SCAN": 0.55}, "emitted_light_eV": {"HSE06": 0.3, "DD-r²SCAN": 0.28, "HISS": 0.38, "r²SCAN": 0.3}, "its_width_at_0_K_eV": {"DD-r²SCAN": 0.06, "r²SCAN": 0.04}, "absorbed_light_that_frees_the_carrier_eV": {"HSE06": 0.56, "DD-r²SCAN": 0.5, "HISS": 0.69, "r²SCAN": 0.38}, "doubts_on_the_cross_section": "An attractive centre often captures much faster through its hydrogen-like states.", "direct_multiphonon_cross_section_at_300_K_cm²": {"DD-r²SCAN": 5.2e-19}, "in_HSE06": {"coupling_eV_per_u½Å": 0.015, "coupling_taken_at": "Pd_Ge(0)", "Sommerfeld_factor_at_300_K": 3.2}}, "agreement_between_methods": {"the_level_lies": {"in the gap's upper half": "HSE06, DD-r²SCAN, HISS and r²SCAN"}, "the_electron's_capture_is": {"inverted": "HSE06, DD-r²SCAN, HISS and r²SCAN"}, "the_hole's_capture_is": {"inverted": "HSE06, DD-r²SCAN, HISS and r²SCAN"}, "range_of_λ_among_the_hybrids_as_percent_of_its_mean": 33}, "atoms_in_HSE06": {"orbital_that_takes_the_carrier": "By Löwdin's projections at x = 0.5 and one k-point, which can make like atoms differ, it has 12% on Ge2 (mostly p), 11% on Pd1 (mostly d), 10% on Ge4 (mostly p), 6% on Ge3 (mostly p) and 5% on Ge1 (mostly p), and 15% on the half of the atoms that is furthest from the defect.", "bonds_and_near_distances_that_change_most_Å_from_0_to_-1": ["Ge6–Ge3 2.433 → 2.388", "Ge5–Ge2 2.433 → 2.388", "Ge10–Ge2 2.433 → 2.474", "Ge3–Ge9 2.433 → 2.474", "Ge4–Ge7 2.433 → 2.472", "Ge1–Ge8 2.433 → 2.471"], "columns": "atom | place at x = 0, in Å from the defect's middle | move to x = 1, in Å | moments at x = 0 and 1, in μB", "nearest_atoms": ["Pd1 | 0.00 0.00 0.00 | 0.00 0.00 0.22 | 0.00 0.22", "Ge1 | 1.54 -1.31 -1.31 | -0.18 -0.04 0.06 | 0.00 0.12", "Ge2 | -1.54 -1.31 1.31 | 0.02 -0.20 -0.08 | 0.00 0.01", "Ge3 | 1.54 1.31 1.31 | -0.02 0.20 -0.08 | 0.00 0.01", "Ge4 | -1.54 1.31 -1.31 | 0.18 0.04 0.06 | 0.00 0.12", "Ge5 | -2.89 -2.84 -0.01 | -0.06 -0.11 -0.01 | 0.00 0.00", "Ge6 | 2.89 2.84 -0.01 | 0.06 0.11 -0.01 | 0.00 0.00", "Ge7 | -2.89 -0.01 -2.84 | 0.10 0.02 0.09 | 0.00 0.01", "Ge8 | 2.89 0.01 -2.84 | -0.10 -0.02 0.09 | 0.00 0.01", "Ge9 | 2.89 -0.01 2.84 | -0.08 0.06 -0.08 | 0.00 0.01", "Ge10 | -2.89 0.01 2.84 | 0.08 -0.06 -0.08 | 0.00 0.01"]}, "curves_in_HSE06": {"columns": "x | Q in u½Å | the cell's energy in eV above its own minimum, of Pd_Ge(0) | of Pd_Ge(-1). Brackets mark a point that the curve leaves out, as one charge's electrons are changing their state there or before it, and a dash one that wasn't obtained.", "points": ["-2.45 | -14.44 | 2.588 | –", "-1.82 | -10.77 | 1.402 | –", "-1.24 | -7.35 | 0.620 | –", "-0.74 | -4.36 | 0.202 | (0.292)", "0.00 | 0.00 | 0.000 | 0.108", "0.25 | 1.48 | 0.017 | 0.052", "0.50 | 2.95 | 0.059 | 0.022", "0.75 | 4.43 | 0.113 | 0.008", "1.00 | 5.90 | (0.155) | 0.000", "2.26 | 13.37 | (0.590) | 0.558", "2.94 | 17.37 | – | 1.432", "3.56 | 21.05 | – | 2.584"]}, "host_crystal": {"primitive_cell_Å": ["0.0000 2.8289 -2.8289", "-2.8285 -2.8288 0.0000", "0.0000 2.8289 2.8289"], "supercell_matrix": [[3, 6, 3], [3, 0, 3], [3, 0, -3]], "nearest_image_Å": 17, "means_over_directions_in_HSE06": {"optical_permittivity": 15.36, "static_permittivity": 15.4}, "masses_of_one_band_and_valley_in_HSE06": {"electron": {"density_of_states": 0.21, "harmonic_mean": 0.12}, "hole": {"density_of_states": 0.39, "harmonic_mean": 0.077}}}, "notes_on_the_results": {"notes_with_values_in_HSE06_unless_they_name_another_method": ["In the search for starts Pd_Ge(0) had another spin within 0.1 eV, so its spin is undecided.", "In the search for starts Pd_Ge(-1) had another spin within 0.1 eV, so its spin is undecided.", "In HSE06, HISS and r²SCAN the level stops moving along the line before it reaches the valence band. An excited state, which an extended curve may follow, or other motions could still take it there, so this doesn't show that holes are captured slowly.", "In HSE06 and HISS the carrier changes its orbital on the defect between the minima. The curves keep to one orbital, so barriers beyond that change are less sure.", "In r²SCAN the level stops moving along the line before it reaches the conduction band. An excited state, which an extended curve may follow, or other motions could still take it there, so this doesn't show that electrons are captured slowly.", "In r²SCAN the curves leave out one or more points at or between the minima, from where the energy or slope breaks from their trend, so barriers beyond that are less sure."]}, "run_times": ["HSE06 relaxation and search for lower electronic states in our DFT code, 3 runs (216 atoms): 46 to 50 s each on one H100.", "HSE06 in our DFT code: both charges' relaxations, the points of both curves, and the searches for lower electronic states (216 atoms): 781 s on one H100.", "HSE06 relaxation of the perfect supercell, and band edges in the primitive cell, in our DFT code (216 atoms): 15 s on one H100.", "HSE06 electron–phonon couplings with the band edges in our DFT code (216 atoms): 279 s on one H100.", "DD-r²SCAN in our DFT code: both charges' relaxations, the points of both curves, and the searches for lower electronic states (216 atoms): 537 s on one H100.", "DD-r²SCAN relaxation of the perfect supercell, and band edges in the primitive cell, in our DFT code (216 atoms): 21 s on one H200.", "HISS in our DFT code: both charges' relaxations, the points of both curves, and the searches for lower electronic states (216 atoms): 509 s on one H100.", "HISS relaxation of the perfect supercell, and band edges in the primitive cell, in our DFT code (216 atoms): 36 s on one H200.", "r²SCAN in our DFT code: both charges' relaxations, the points of both curves, and the searches for lower electronic states (216 atoms): 4,731 s on 32 vCPUs (Intel Xeon).", "r²SCAN relaxation of the perfect supercell, and band edges in the primitive cell, in our DFT code (216 atoms): 46 s on 32 vCPUs (AMD EPYC)."]}